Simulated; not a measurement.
{"formula": "Sc2Ge2O7", "space_group": "C2/m", "property": "point defect", "of": {"defect": "interstitial O"}, "method": {"name": "HSE06 supercell at one k-point, with the atoms held where r²SCAN left them after a search in PBEsol, and corrected for its size", "program": "VASP 6.6.1, with our DFT code for the band gap and the permittivities, and pydefect 0.10.1 for the correction", "known_error": "This sort of defect wasn't checked systematically, but donors' levels deeper than 0.1 eV were 0.3 eV from measured ones on average, and anion vacancies' 0.5 eV."}, "notes": ["Charges from +4 to −2 were calculated, in a supercell of 66 atoms whose images lie 9.8 Å apart. There, at one mean-value k-point, away from Γ, VASP relaxed 23 defect structures with PBEsol, and then, with r²SCAN, the best at each charge that the defect held. A relaxation stops, often at its first step in the second functional, once it is predicted to gain under 4 meV more in the first or 8 meV in the second, and that gain is counted. One that runs out of steps may have up to 50 meV left. The size correction (after Kumagai and Oba) uses a static permittivity of 12 to 43 by axis.", "Each charge's spin was chosen in PBEsol, at a k-point that splits degenerate levels, so a higher one may be the true one. Only its likeliest places were calculated, so a lower one may have been missed. Only the nearest neighbours are listed, so longer bonds may be left out.", "The remaining notes are on the crystal's structure and ground state.", "The gap in r²SCAN is typically 20 to 30% too narrow, by our tests."], "caution": "Some of these results are doubtful; see the notes after them.", "values": {"host_band_gap_eV": 6.33, "stable_charges": [3, 2, 1, 0, -2], "transition_levels": [{"charges": "+3/+2", "above_valence_band_eV": 0.74, "below_conduction_band_eV": 5.59}, {"charges": "+2/+1", "above_valence_band_eV": 1.34, "below_conduction_band_eV": 5.0}, {"charges": "+1/0", "above_valence_band_eV": 1.71, "below_conduction_band_eV": 4.62}, {"charges": "0/-2", "above_valence_band_eV": 2.35, "below_conduction_band_eV": 3.98}]}, "structure": {"cell": {"a": 6.569, "b": 8.696, "c": 4.921, "beta": 102.68}, "sites": [["Sc", "4g", 0, 0.3093, 0], ["Ge", "4i", 0.2369, 0, 0.4039], ["O", "2c", 0, 0, 0.5], ["O", "4i", 0.4128, 0, 0.7296], ["O", "8j", 0.2382, 0.1669, 0.2046]], "relaxed_in": "r²SCAN", "starting_structure": "a calculated one from the Open Quantum Materials Database"}, "ground_state": {"method": "r²SCAN", "program": "our DFT code", "energy_above_hull_meV_per_atom": 11, "magnetic_order": "none"}, "notes_on_the_results": {"notes": ["The perfect crystal gains by a distortion that a defect or a carrier set off in another calculation, so it is probably unstable at 0 K, and these numbers are for the undistorted form.", "VASP then ran HSE06 on seven of the defect's structures and on the perfect cell, with the atoms held. Those are the states that were stable in r²SCAN or might become so, and the hybrid hasn't tested any other charge. The valence-band top is the perfect cell's highest level, moved by r²SCAN's step from its k-point to the true top, and the gap of 6.3 eV is HSE06's by our DFT code.", "As the Fermi level rises through the gap, the defect's charge goes from +3 to +2, then +1, then 0, then −2. (+3/+2) lies 0.74 eV above the valence-band top and 5.59 eV below the conduction-band bottom. (+2/+1) lies 1.34 eV above the valence-band top and 5.00 eV below the conduction-band bottom. (+1/0) lies 1.71 eV above the valence-band top and 4.62 eV below the conduction-band bottom. (0/−2) lies 2.35 eV above the valence-band top and 3.98 eV below the conduction-band bottom. It takes more than one electron at once (negative U), and there the charge −1 lies 0.60 eV higher.", "Counting from the valence-band top, the study from r²SCAN's energies, in the same gap, has (+4/+3) at 0.17 eV; (+3/+2) at 0.83 eV; (+2/+1) at 1.18 eV; (+1/0) at 1.58 eV; (0/−2) at 2.19 eV.", "At a charge of −2, it has 2 Ge at 1.84 to 1.92 Å and 1 Sc at 2.26 Å, and one O atom has moved 1.2 Å away from it. At a charge of 0, it has 1 O at 1.55 Å. At a charge of +1, with one unpaired electron and 91% of the atoms' spin on two O, it has 1 O at 1.36 Å. At a charge of +2, it has 2 O at 1.47 Å. At a charge of +3, with one unpaired electron and 84% of the atoms' spin on two O, it has 2 O at 1.34 to 1.43 Å, and 5 O atoms have moved 0.6 to 0.8 Å off their sites.", "At a charge of +3, HSE06 leaves a force of 1.8 eV/Å, net of any in the perfect cell, on an atom, so that state might gain up to some tenths of an eV by relaxing.", "At a charge of +4, +2 and 0 at least one starting structure didn't settle, or rearranged the whole cell, and is left out.", "In the study in r²SCAN, the last hole at a charge of +3 and +2 is bound hardly more deeply, if at all, than one that traps itself in the perfect crystal, which gains 1.42 eV with its self-interaction avoided. So it may belong or pass to the host, and those charges may not be stable. HSE06 often makes so wide a gap too narrow, by a few tenths of an eV or, in the widest, by over 2 eV, so levels may lie further from one edge or both than is given, and one just inside the true gap may be missed.", "The remaining notes are on the crystal's structure and ground state.", "The crystal lies 11 meV per atom above another structure of this formula, one from the Materials Project in space group Fd-3m."]}, "run_times": {"this_property": ["Our DFT code, r²SCAN single point (11 atoms, 80 k-points): 5 s on 4 vCPUs (AMD EPYC).", "Our DFT code, HSE06 single point with band energies (11 atoms, 48 k-points, bands at 2 k-points): 27 s on 16 vCPUs (AMD EPYC).", "Our DFT code, r²SCAN single point with band energies (11 atoms, 144 k-points, bands at 4 k-points): 7 s on 4 vCPUs (AMD EPYC).", "Our DFT code, r²SCAN DFPT Γ-point phonons, permittivity and Born charges with their ground state (11 atoms, 80 k-points, further k-points of its own for the field's response): 20 s on 16 vCPUs (AMD EPYC).", "pydefect, finite-size charge corrections, 30 runs: 1 to 3 s each on 4 vCPUs, summing to 66 s.", "Its runs, timed or not, include those on the perfect crystal, and the semilocal search for the defect's structures."]}}